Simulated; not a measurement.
{"film": "amorphous GeS₂", "guest": "Nb", "method": "Plane-wave PAW DFT in our DFT code, at Γ, in fixed periodic cells with one added atom of the guest. Many starts were proposed by a learned potential, and r²SCAN found every structure here, with a cutoff of 330 eV, coarse grids and a held total spin. Energies are single points at those structures, with a free spin and the program's search for lower electronic states, in r²SCAN, r²SCAN+rVV10 and PBEsol at 570 eV, and in HSE06 and DD-PBE0 at 510 eV. (The cutoffs are smooth, and the program's warnings quote their upper ends, 10% higher.) Another method may prefer another site, spin or path than r²SCAN's. DD-PBE0 is PBE0 with 1/ε∞ of exact exchange, here 0.23. A full shell with a wide gap was tested for a magnetic state only in r²SCAN. There is no spin–orbit coupling, and no thermal or zero-point term. A cell's highest filled and lowest empty Kohn–Sham levels are given where they lie at the guest, shifted for its images, which can put them outside the gap.", "cells": "The film is modelled by 6 periodic cells, with no surface, which were chosen from 10 for a low energy and a wide gap. First a learned NEP potential quenched them from the melt at a median rate of about 0.5 K/ps under 0.3 GPa, and the learned PET-MAD-S 1.6 annealed those. r²SCAN, in an earlier build of our DFT code, then aged each by keeping whichever of over 100 local disturbances lowered it, and r²SCAN+rVV10 relaxed it to zero stress. This record uses 2 of them. ", "check_against_measurements": "We found no measured energy of solution or charge level to check these against. In As₂Se₃, cells with Cu, Ag or Au are stablest at −1 at mid-gap, while tracers of all three drift as about +1 in the real glass. In HSE06, +1 lies under 0.1 eV higher (4% of the gap or less). The guest's Bader charge is nearly the same at both, so the glass holds the two further electrons. Ten ions' bonds in silica, two silicate glasses and As₂Se₃ were a mean of 3.7% from those in X-ray absorption, and mostly too long, which missed our mark of 3%. The measured ions have compensating charges nearby, which these lack, and six are in a glass of another composition.", "known_errors": "Cells scatter by a median 0.14 eV, and in 10 trials another seed's first search moved the stablest energy by a mean of 0.15 eV (each about 6% of a typical one), and at worst by 0.65 eV. In cells four times as large, 9 energies at charge +1 moved by a mean of 0.02 eV (about 1%), 16 at +2 by 0.10 eV (2%), and 10 at higher charges by 0.25 eV (5%), and at worst by 0.53 eV. About a tenth of charged sites have a potential that is centred away from the guest, and can be further off. VASP's r²SCAN, at the same structures, differed from 21 energies of solution by a mean of 0.04 eV (1.5%). A search twice as hard found a site over 0.1 eV lower for 16 of 81 charges, and ended that much higher for 3. Real films have rarer and deeper sites, and other defects, than a few small cells do, and their density may differ.", "film_alone": {"atoms_in_a_cell": {"Ge": 34, "S": 68}, "density_g_per_cm3": 2.77, "r²SCAN_permittivity_at_Γ_as_a_median_of_three_cells": {"static": 6.29, "optical": 4.33}, "flaws_summed_over_these_cells": {"Ge with 2 bonds": 3, "Ge with 3 bonds": 2}}, "definitions": "An energy of solution is that of moving one atom from its own crystal (bcc Nb, relaxed in each semilocal method on a dense mesh), or from the vacuum, to the lowest site found in a cell. Any electrons go to or from the middle of that method's gap. A real contact sets another Fermi level, and each eV higher adds the charge × 1 eV, so a negative energy needn't mean that the metal dissolves. A charge is the whole cell's, and needn't be the guest's oxidation state. Its images are corrected by Kumagai and Oba's scheme. Charges from 0 to +4 were tried. A learned potential relaxed over 100 starts in a cell, in its voids and its bonds, and at each charge r²SCAN relaxed the lowest few and some others. In cell 1 r²SCAN also started from low sites found there for Nb. The guest replaces no atom, so a slow reaction with the film could end lower. A charge has values only if r²SCAN leaves no loose electron, hole or spin in the film in at least half of the cells, though the film's own bonds may take up or give a pair of electrons. A level under 0 or over the gap lies in a band. Two of the film's atoms count as bonded up to 0.33 Å over their covalent radii's sum, unless both are Si, Ge, B or P and they share two or more N, O or C neighbours. A bond is listed as broken or made only if their distance also changes by over 0.5 Å, and a metal's contacts with metals, Si or Ge aren't listed.", "stablest_charge_at_mid-gap": {"r²SCAN": "0", "r²SCAN+rVV10": "0", "PBEsol": "0", "HSE06": "0", "DD-PBE0": "0"}, "its_mean_energy_of_solution_eV": {"from_its_crystal": {"r²SCAN": -2.36, "r²SCAN+rVV10": -2.38, "PBEsol": -1.81}, "from_the_free_atom": {"r²SCAN": -8.78, "r²SCAN+rVV10": -9.14, "PBEsol": -9.51, "HSE06": -8.36, "DD-PBE0": -8.39}}, "references'_moments_μB": {"the_free_atom": 5.0}, "methods_agree_on": {"the_stablest_charge": true, "the_sign_from_its_crystal": true, "the_sign_from_the_free_atom": true}, "by_charge": {"0": {"mean_from_its_crystal_eV": {"r²SCAN": -2.36, "r²SCAN+rVV10": -2.38, "PBEsol": -1.81}, "mean_from_the_free_atom_eV": {"r²SCAN": -8.78, "r²SCAN+rVV10": -9.14, "PBEsol": -9.51, "HSE06": -8.36, "DD-PBE0": -8.39}, "r²SCAN_lowest_sites": {"cell 1": {"from_its_crystal_eV": -2.81, "film's_bonds_changed": {"broken": {"Ge–S": 7, "S–S": 3}, "made": {"Ge–S": 9}}, "neighbours_Å": "S 2.25, S 2.33, S 2.41, S 2.42", "guest's_Bader_charge_e": 1.78, "cell's_moment_μB": 1.0, "guest's_Hirshfeld_moment_μB": 0.74, "highest_filled_level": {"share_on_the_guest": 0.52}, "atoms_within_3.6_Å_of_the_guest_xyz": "S -0.19 2.24 0.01; S 2.30 -0.33 0.20; S -0.70 -1.21 -1.97; S -0.18 -0.31 2.39; Ge 2.06 -0.83 2.35; Ge -0.05 2.16 2.44"}, "cell 2": {"from_its_crystal_eV": -1.91, "film's_bonds_changed": {"broken": {"Ge–S": 4, "S–S": 1}, "made": {"Ge–S": 3}}, "neighbours_Å": "S 2.16, S 2.48, S 2.58, S 2.61, S 2.74, S 2.89", "guest's_Bader_charge_e": 1.77, "cell's_moment_μB": 1.0, "guest's_Hirshfeld_moment_μB": 0.8, "highest_filled_level": {"share_on_the_guest": 0.57}, "atoms_within_3.6_Å_of_the_guest_xyz": "S -0.12 0.61 -2.06; S -2.19 -0.70 0.92; S 2.56 0.19 0.26; S 0.10 -2.49 -0.76; S -0.95 2.48 0.67; S 0.85 -0.60 2.69; Ge -2.45 1.24 1.86"}}}, "+1": {"mean_from_its_crystal_eV": {"r²SCAN": -1.89, "r²SCAN+rVV10": -1.91, "PBEsol": -1.64}, "mean_from_the_free_atom_eV": {"r²SCAN": -8.31, "r²SCAN+rVV10": -8.67, "PBEsol": -9.34, "HSE06": -7.84, "DD-PBE0": -7.88}, "r²SCAN_lowest_sites": {"cell 1": {"from_its_crystal_eV": -2.31, "charge_correction_in_that_eV": 0.15, "film's_bonds_changed": {"broken": {"Ge–S": 2, "S–S": 2}, "made": {"Ge–S": 3}}, "neighbours_Å": "S 2.25, S 2.38, S 2.39, S 2.43, S 2.57", "guest's_Bader_charge_e": 1.99, "cell's_moment_μB": 0, "lowest_empty_level": {"share_on_the_guest": 0.58}, "atoms_within_3.6_Å_of_the_guest_xyz": "S 1.71 -0.58 -1.34; S 0.10 -1.37 1.94; S 0.86 1.80 1.31; S -1.85 1.39 -0.71; S -1.48 -1.78 -1.11; Ge -0.90 2.91 0.56; Ge -0.84 -3.02 0.69; Ge 0.60 -2.65 -1.99"}, "cell 2": {"from_its_crystal_eV": -1.46, "charge_correction_in_that_eV": 0.17, "film's_bonds_changed": {"broken": {"Ge–S": 4, "S–S": 1}, "made": {"Ge–S": 3}}, "neighbours_Å": "S 2.14, S 2.45, S 2.48, S 2.55, S 2.77, S 2.87", "guest's_Bader_charge_e": 1.94, "cell's_moment_μB": 0, "lowest_empty_level": {"share_on_the_guest": 0.54}, "atoms_within_3.6_Å_of_the_guest_xyz": "S -0.07 0.64 -2.04; S 2.44 0.10 0.21; S -2.22 -0.69 0.87; S 0.04 -2.44 -0.75; S -0.98 2.52 0.62; S 0.75 -0.57 2.71; Ge -2.49 1.27 1.79; Ge 2.69 -1.44 1.91"}}}, "+2": {"mean_from_its_crystal_eV": {"r²SCAN": -0.45, "r²SCAN+rVV10": -0.48, "PBEsol": -0.36}, "mean_from_the_free_atom_eV": {"r²SCAN": -6.88, "r²SCAN+rVV10": -7.24, "PBEsol": -8.06, "HSE06": -6.42, "DD-PBE0": -6.45}, "r²SCAN_lowest_sites": {"cell 1": {"from_its_crystal_eV": -0.71, "charge_correction_in_that_eV": 0.71, "film's_bonds_changed": {"broken": {"Ge–S": 2, "S–S": 2}, "made": {"Ge–S": 3}}, "neighbours_Å": "S 2.24, S 2.38, S 2.39, S 2.46, S 2.58", "guest's_Bader_charge_e": 1.99, "cell's_moment_μB": 1.0, "guest's_Hirshfeld_moment_μB": 0.01, "atoms_within_3.6_Å_of_the_guest_xyz": "S 1.69 -0.57 -1.35; S 0.88 1.75 1.35; S -1.78 1.38 -0.80; S 0.10 -1.47 1.97; S -1.48 -1.82 -1.09; Ge -0.84 2.90 0.51; Ge -0.80 -3.11 0.64; Ge 0.61 -2.66 -2.03"}, "cell 2": {"from_its_crystal_eV": -0.2, "charge_correction_in_that_eV": 0.72, "film's_bonds_changed": {"broken": {"Ge–S": 3}, "made": {"Ge–Ge": 1, "Ge–S": 2}}, "neighbours_Å": "S 2.33, S 2.34, S 2.40, S 2.44, S 2.73", "guest's_Bader_charge_e": 1.87, "cell's_moment_μB": 1.0, "guest's_Hirshfeld_moment_μB": 0.62, "highest_filled_level": {"share_on_the_guest": 0.44}, "lowest_empty_level": {"share_on_the_guest": 0.53}, "atoms_within_3.6_Å_of_the_guest_xyz": "S 0.04 -2.30 -0.39; S 2.00 0.80 -0.92; S -1.76 0.34 -1.58; S -0.48 -0.60 2.31; S -0.60 2.52 0.87; Ge -1.86 2.47 -1.02; Ge -2.80 -0.79 1.73"}}}, "+3": {"mean_from_its_crystal_eV": {"r²SCAN": 0.8, "r²SCAN+rVV10": 0.76, "PBEsol": 0.7}, "mean_from_the_free_atom_eV": {"r²SCAN": -5.62, "r²SCAN+rVV10": -6.0, "PBEsol": -7.0, "HSE06": -5.14, "DD-PBE0": -5.17}, "r²SCAN_lowest_sites": {"cell 1": {"from_its_crystal_eV": 0.62, "charge_correction_in_that_eV": 1.64, "film's_bonds_changed": {"broken": {"Ge–S": 2, "S–S": 2}, "made": {"Ge–S": 4}}, "neighbours_Å": "S 2.23, S 2.33, S 2.38, S 2.55, S 2.57", "guest's_Bader_charge_e": 1.97, "cell's_moment_μB": 0, "lowest_empty_level": {"share_on_the_guest": 0.55}, "atoms_within_3.6_Å_of_the_guest_xyz": "S 1.55 -0.62 -1.48; S -1.71 1.40 -0.74; S 1.04 1.64 1.38; S 0.33 -1.40 2.11; S -1.50 -1.97 -0.69; Ge -0.66 2.86 0.63; Ge -0.61 -3.17 0.99; Ge 0.48 -2.83 -1.84"}, "cell 2": {"from_its_crystal_eV": 0.97, "charge_correction_in_that_eV": 1.63, "film's_bonds_changed": {"broken": {"Ge–S": 4}, "made": {"Ge–Ge": 1, "Ge–S": 2}}, "neighbours_Å": "S 2.29, S 2.30, S 2.36, S 2.38, S 2.80", "guest's_Bader_charge_e": 2.0, "cell's_moment_μB": 0, "lowest_empty_level": {"share_on_the_guest": 0.45}, "atoms_within_3.6_Å_of_the_guest_xyz": "S 0.23 -2.25 -0.36; S -0.59 -0.41 2.19; S -1.83 0.37 -1.44; S 2.01 0.85 -0.94; S -0.52 2.62 0.85; Ge -1.87 2.55 -0.97; Ge -2.96 -0.69 1.79"}}}, "+4": {"mean_from_its_crystal_eV": {"r²SCAN": 2.54, "r²SCAN+rVV10": 2.5, "PBEsol": 2.11}, "mean_from_the_free_atom_eV": {"r²SCAN": -3.88, "r²SCAN+rVV10": -4.26, "PBEsol": -5.59, "HSE06": -3.55, "DD-PBE0": -3.58}, "r²SCAN_lowest_sites": {"cell 1": {"from_its_crystal_eV": 2.98, "charge_correction_in_that_eV": 2.68, "film's_bonds_changed": {"broken": {"Ge–S": 2, "S–S": 2}, "made": {"Ge–S": 4}}, "neighbours_Å": "S 2.23, S 2.33, S 2.39, S 2.55, S 2.56", "guest's_Bader_charge_e": 1.98, "cell's_moment_μB": 1.0, "atoms_within_3.6_Å_of_the_guest_xyz": "S 1.54 -0.64 -1.48; S -1.67 1.45 -0.75; S 1.06 1.63 1.40; S 0.28 -1.40 2.11; S -1.54 -1.92 -0.71; Ge -0.65 2.85 0.70; Ge -0.67 -3.16 0.97; Ge 0.43 -2.82 -1.85"}, "cell 2": {"from_its_crystal_eV": 2.11, "charge_correction_in_that_eV": 2.4, "film's_bonds_changed": {"broken": {"Ge–S": 1}, "made": {"Ge–S": 2}}, "neighbours_Å": "S 2.39, S 2.47, S 2.55, S 2.59, S 2.62, S 2.67, S 2.85", "guest's_Bader_charge_e": 1.82, "cell's_moment_μB": 1.0, "guest's_Hirshfeld_moment_μB": 0.79, "lowest_empty_level": {"share_on_the_guest": 0.56}, "atoms_within_3.6_Å_of_the_guest_xyz": "S -1.32 1.60 -1.17; S -1.35 0.51 2.00; S 0.27 -2.39 0.83; S 0.34 2.53 -0.44; S -1.91 -1.25 -1.28; S 1.78 0.10 1.99; S 2.10 0.04 -1.93; Ge 0.04 -1.23 3.00; Ge -1.84 -2.95 0.24; Ge 1.52 2.15 -2.39"}}}}, "doubts": ["Some of these results are doubtful; see the notes after them."], "notes_on_the_results": {"doubts": ["No lower charge than the stablest was tried.", "At charge 0 in cell 1, the guest binds to or undoes a flaw of the cell's own (Ge with 2 bonds), which may hold some of the charge, and may be rarer in a real film.", "At charge 0 in cell 2, the guest binds to or undoes a flaw of the cell's own (Ge with 3 bonds), which may hold some of the charge, and may be rarer in a real film.", "At charge 0, the cells' sites rank quite differently in PBEsol than in r²SCAN, so the mean there is probably too high, and its levels unsure.", "At charge +1 in cell 1, the guest binds to or undoes a flaw of the cell's own (Ge with 2 bonds), which may hold some of the charge, and may be rarer in a real film.", "At charge +1 in cell 2, the guest binds to or undoes a flaw of the cell's own (Ge with 3 bonds), which may hold some of the charge, and may be rarer in a real film.", "At charge +2 in cell 1, in r²SCAN, r²SCAN+rVV10, PBEsol, HSE06 and DD-PBE0, a hole lies in the film, or in a new bond between its anions.", "At charge +2 in cell 1, the program questions the state or energy in r²SCAN, r²SCAN+rVV10 and PBEsol (unconfirmed_state).", "At charge +2 in cell 1, the guest binds to or undoes a flaw of the cell's own (Ge with 2 bonds), which may hold some of the charge, and may be rarer in a real film.", "At charge +2 in cell 2, the guest binds to or undoes a flaw of the cell's own (Ge with 3 bonds), which may hold some of the charge, and may be rarer in a real film.", "At charge +3 in cell 1, the guest binds to or undoes a flaw of the cell's own (Ge with 2 bonds), which may hold some of the charge, and may be rarer in a real film.", "At charge +3 in cell 2, the guest binds to or undoes a flaw of the cell's own (Ge with 3 bonds), which may hold some of the charge, and may be rarer in a real film.", "At charge +4 in cell 1, in r²SCAN, r²SCAN+rVV10, PBEsol, HSE06 and DD-PBE0, a hole lies in the film, or in a new bond between its anions.", "At charge +4 in cell 1, the guest binds to or undoes a flaw of the cell's own (Ge with 2 bonds), which may hold some of the charge, and may be rarer in a real film.", "At charge +4 in cell 2, the guest binds to or undoes a flaw of the cell's own (Ge with 3 bonds), which may hold some of the charge, and may be rarer in a real film.", "At charge +4, the cells' sites rank quite differently in HSE06 and DD-PBE0 than in r²SCAN, so the mean there is probably too high, and its levels unsure."]}, "run_times": ["the guest's starting places, by geometry alone, 2 runs: 15 to 17 s each on 4 vCPUs (AMD EPYC 9755).", "relaxations with a learned potential, and not DFT, 20 runs (103 atoms): 3 to 19 s each on one shared H100.", "relaxations at each charge, in r²SCAN at the searches' cutoff, in our DFT code, 2 runs (103 atoms): 258 to 322 s each on one H100.", "relaxations at each charge, in r²SCAN at the searches' cutoff, in our DFT code, 7 runs (103 atoms): 894 to 2,168 s each on 4 vCPUs (AMD EPYC 9755).", "relaxations of the film with the guest taken out, in r²SCAN at the searches' cutoff, in our DFT code, 6 runs (102 atoms): 622 to 3,096 s each on 4 vCPUs (AMD EPYC 9755).", "single points in r²SCAN, with the search for lower states, in our DFT code, 6 runs (102 atoms): 231 to 529 s each on 8 vCPUs (AMD EPYC 9755).", "single points in r²SCAN, then r²SCAN+rVV10, then PBEsol, with the search for lower states, in our DFT code, 12 runs (102 to 103 atoms): 80 to 1,156 s each on 8 vCPUs (AMD EPYC, AMD EPYC 9755).", "single points in HSE06, then DD-PBE0, with the search for lower states, in our DFT code, 2 runs (102 atoms): 15 to 22 s each on one H200.", "single points in HSE06, then DD-PBE0, with the search for lower states, in our DFT code, 10 runs (103 atoms): 32 to 55 s each on one H100.", "the free atom in r²SCAN, in our DFT code (1 atoms): 62 s on 8 vCPUs (AMD EPYC).", "the free atom in r²SCAN+rVV10, in our DFT code (1 atoms): 88 s on 8 vCPUs (AMD EPYC).", "the free atom in PBEsol, in our DFT code (1 atoms): 135 s on 8 vCPUs (AMD EPYC).", "the free atom in HSE06, in our DFT code (1 atoms): 79 s on 8 vCPUs (AMD EPYC).", "the free atom in DD-PBE0, in our DFT code (1 atoms): 191 s on 8 vCPUs (Intel Xeon Platinum 8259CL).", "the guest's own crystal, relaxed in r²SCAN, in our DFT code (1 atoms): 11 s on 8 vCPUs (AMD EPYC).", "the guest's own crystal, relaxed in r²SCAN+rVV10, in our DFT code (1 atoms): 13 s on 8 vCPUs (AMD EPYC).", "the guest's own crystal, relaxed in PBEsol, in our DFT code (1 atoms): 10 s on 8 vCPUs (AMD EPYC)."]}